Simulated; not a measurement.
{"title": "On bare wurtzite ZnO(10-10), one Zn atom takes 1 acnac", "sort": "removal by an acid", "process": "A model of a step in thermal atomic layer etching. Materials and reagents are varied systematically, so this pair needn't be a known or workable etch.", "surface": "bare wurtzite ZnO(10-10). The reacting atom is one of the top Zn atoms, chosen for its low coordination. It starts with 3 O as neighbours.", "notation": "Each energy is that of its equation's right side less the left, so it's negative where energy is released. What isn't in square brackets is a gas. acnac is 4-iminopent-2-en-2-olate.", "series": [{"series": "On oxides, a metal atom takes 1 acnac", "what_changes": "the surface", "here": "bare wurtzite ZnO(10-10)"}, {"series": "On bare wurtzite ZnO(10-10), one Zn atom takes 1 of an anionic ligand", "what_changes": "the ligand", "here": "acnac"}, {"series": "On bare wurtzite ZnO(10-10), one Zn atom takes one acnac after another", "what_changes": "their number", "here": 1}], "method": {"slab": "The slab was cut from the bulk crystal, with 4 bilayers, of which the lowest 2 are held. Its back is bare and relaxed. For this record DFT relaxed all but the 64 held atoms of the slab's 128 (Zn₆₄O₆₄), in a periodic cell of 12.23 by 12.23 Å at 116° (1.34 nm²) that is 30 Å high.", "dft": "Plane-wave PAW DFT in our DFT code, with a cutoff of 570 eV (around which the plane waves fade out), the Γ point alone, Gaussian smearing of 0.02 eV and a dipole correction. Each gas is one molecule in a box, at the same cutoff. Structures were converged on r²SCAN+rVV10's own forces, to 0.03 eV/Å unless a doubt says otherwise, by our optimiser, in which a learned potential only chooses the next point. Each energy is then a single point with a search for lower electronic states, magnetic ones included. The values in HSE06-D3(BJ), rev-vdW-DF2, RPBE and ωB97M-V are such single points on r²SCAN+rVV10's structures, and not those methods' own minima or saddles. RPBE has no dispersion term, so can put a state that dispersion binds, as it does a large adsorbed molecule, far too high.", "search": "Each changed surface was searched with the potential PET-MAD-S 1.6, learned from r²SCAN without spin, with D3(BJ) added, in 432 relaxations from random starts, short hot dynamics, ligands placed anew, hops of anions and hops of protons. Only forms in which every ligand is whole and bonded to the reacting atom, and no other metal atom has moved by over 1.6 Å, were counted. Those counts include a deeper search, from new starts and with more moves of anions, for the surface with 1 acnac on its Zn atom and 1 H on its O atoms. Molecules' shapes and spins were searched with the learned potential OrbMol-v2. DFT relaxed the lowest one or few of each, and its own lowest is given. A lower form may exist."}, "known_errors": ["This sort missed our check against whether acetylacetone etches oxide powders continuously, a little or not at all, which tests only an order. Over 9 cases, the energy of an atom's whole removal from one flat face in r²SCAN+rVV10 put 7 of 20 like pairs (35%) in the measured order, where the mark was 75% and chance gives 50%. So these energies alone don't tell which oxides an acid etches. No other acid was tested. Split afterwards, 4 of 6 pairs of one valence were right, but only 3 of the other 14. The likely reason is that these energies lack the entropy of the gas that is used up, and so favour a metal that takes more ligands.", "A search with twice the effort and another seed led DFT to a form of one of the changed surfaces over 0.1 eV lower in 11 of 46 repeated cases (by up to 1.33 eV). Those repeats were made without any deeper search. On halides, slabs with 1.5 to 2.1 times the atoms changed 12 cases' energies by 0.076 eV on average (2.1% of their mean size), and by at most 0.22. VASP, on the same structures and where it found the same total moments, changed 26 cases' energies by 0.035 eV on average (1.3% of their mean size), and by at most 0.18. A finer k-mesh changed 24 cases' energies by 0.007 eV on average (0.2% of their mean size), and by at most 0.08.", "With two or more ligands on the atom, one search alone can miss a far lower form. ", "Molecules and crystals passed our check of the changes between like cases, against measured or tabulated enthalpies, which include the vibrations that these energies lack. r²SCAN+rVV10's mean errors, with their shares of the enthalpies' mean size, were 0.17 eV (5%) for 19 sublimations of halides, 0.10 eV (9%) for 13 gaseous dimers and adducts, 0.31 eV (33%) for 9 gas reactions that each exchange two to four F for Cl (half of it from InF₃ alone) and 0.33 eV (35%) for 4 reactions that form gaseous acetylacetonates. In the first two groups its values mostly lie above the enthalpies. On r²SCAN+rVV10's structures the four shares were 4, 8, 50 and 52% in HSE06-D3(BJ); 11, 10, 39 and 46% in rev-vdW-DF2; 43, 42, 41 and 53% in RPBE; 4, 5, 35 and 24% in ωB97M-V.", "Energies are electronic ones, extrapolated to no smearing, with no zero-point, thermal or entropy terms and no spin–orbit coupling. They hold for this slab and coverage, and the slab's size wasn't varied for this case.", "These are differences between minima. No barrier was calculated, nor any decomposition of the ligands, and each gas is the one written molecule, though some would condense or form larger ones."], "values": [{"quantity": "energy to take up the last ligand from its acid", "definition": "[the starting surface] + Hacnac → [the surface with 1 acnac on its Zn atom and 1 H on its O atoms]", "eV": {"r²SCAN+rVV10": -2.2, "HSE06-D3(BJ)": -2.12, "rev-vdW-DF2": -1.87, "RPBE": -0.91, "ωB97M-V": -2.23}, "agreement": "The 4 methods with dispersion agree on the sign, and span 0.36 eV, or 16% of r²SCAN+rVV10's value. RPBE, without dispersion, has the same sign as r²SCAN+rVV10."}], "states": {"about": "All of these are r²SCAN+rVV10's, unless a key names another method. An atom's number is its place in the cell, and a bonded neighbour is any atom within about 1.3 times the sum of the covalent radii. A slab's gap and edges are those of the whole thin slab at its k-points, surface states and underside included, so they aren't the material's own. The dipole is the whole cell's, and is positive where its positive end is on top. Numbers differ from state to state. Positions are those of the reacting atom, its ligands and their bonded neighbours, or of the atoms around a vacancy, with the vacuum along +z.", "each": [{"state": "the starting surface", "formula": "Zn₆₄O₆₄", "bonded_neighbours_Å": {"Zn115": "O123 1.84, O107 1.91, O110 1.91"}, "bonds_that_tie_it_to_the_surface_Å": {"Zn115": [1.84, 1.91, 1.91]}, "bader_charges_e": {"Zn115": 1.25}, "gap_eV": {"r²SCAN+rVV10": 1.26, "HSE06-D3(BJ)": 2.55}, "band_edges_from_the_vacuum_eV": {"r²SCAN+rVV10": {"highest_filled": -5.91, "lowest_empty": -4.65}, "HSE06-D3(BJ)": {"highest_filled": -6.72, "lowest_empty": -4.17}}, "dipole_e_Å": -0.02, "positions_Å": "O107 -3.77 9.94 14.35; O110 -5.47 7.20 14.35; Zn115 -3.92 8.13 14.97; O123 -2.39 7.18 15.32"}, {"state": "the surface with 1 acnac on its Zn atom and 1 H on its O atoms", "formula": "Zn₆₄C₅H₉NO₆₅", "other_starts_relaxed_by_dft_lie_higher_by_eV": [0.0, 0.0, 0.05], "bonded_neighbours_Å": {"Zn115": "O123 1.90, O107 1.98, O129 1.98, O110 2.01", "H144": "O126 0.96"}, "bonds_that_tie_it_to_the_surface_Å": {"Zn115": [1.9, 1.98, 2.01]}, "ligands'_bonds_to_metal_atoms_Å": ["acnac: O129–Zn115 1.98, N135–Zn118 1.95"], "rise_from_its_starting_place_Å": 0.34, "bader_charges_e": {"Zn115": 1.31, "O129": -1.25, "N135": -1.26, "sum over the ligands": -0.63}, "gap_eV": {"r²SCAN+rVV10": 1.29, "HSE06-D3(BJ)": 2.23}, "band_edges_from_the_vacuum_eV": {"r²SCAN+rVV10": {"highest_filled": -5.25, "lowest_empty": -3.96}, "HSE06-D3(BJ)": {"highest_filled": -5.76, "lowest_empty": -3.52}}, "dipole_e_Å": 0.48, "positions_Å": "O107 -3.79 9.85 14.43; O110 -5.48 7.12 14.30; Zn115 -4.05 8.10 15.31; Zn118 -5.92 5.68 15.54; O123 -2.39 7.18 15.31; O126 -4.16 4.51 15.34; O129 -5.02 7.39 16.89; C130 -5.70 7.93 17.84; C131 -5.35 9.34 18.20; C132 -6.71 7.26 18.50; C133 -7.19 5.96 18.21; C134 -8.32 5.43 19.04; N135 -6.73 5.18 17.24; H136 -5.68 9.98 17.38; H137 -5.83 9.67 19.12; H138 -4.27 9.44 18.30; H139 -7.21 7.78 19.31; H140 -8.54 6.06 19.90; H141 -9.22 5.36 18.42; H142 -8.09 4.42 19.39; H143 -7.25 4.31 17.23; H144 -3.90 4.38 16.26"}, {"state": "Hacnac", "formula": "C₅H₉NO", "bonded_neighbours_Å": {"H1": "N8 1.02"}, "bader_charges_e": {"H1": 0.51, "O2": -1.21, "N8": -1.28}}]}, "run_times": ["r²SCAN+rVV10 relaxation in our DFT code, with the learned potential PET-MAD choosing the steps, 5 runs (128 to 144 atoms): 30 to 147 s each on 16 vCPUs (AMD EPYC, Intel Xeon).", "r²SCAN+rVV10 single point in our DFT code, with a search for lower electronic states, 5 runs (128 to 144 atoms): 71 to 296 s each on 16 vCPUs (AMD EPYC, Intel Xeon).", "search for low forms with the learned potential PET-MAD and D3(BJ), 3 runs (129 to 144 atoms): 1,564 to 4,534 s each on 16 vCPUs (AMD EPYC).", "search for low forms with the learned potential PET-MAD and D3(BJ), 2 runs (128 to 129 atoms): 1,570 to 2,413 s each on 32 vCPUs (AMD EPYC).", "rev-vdW-DF2 single point in our DFT code, with a search for lower electronic states, 2 runs (128 to 144 atoms): 40 to 100 s each on 16 vCPUs (AMD EPYC).", "RPBE single point in our DFT code, with a search for lower electronic states, 2 runs (128 to 144 atoms): 31 to 93 s each on 16 vCPUs (AMD EPYC).", "HSE06-D3(BJ) single point in our DFT code, with a search for lower electronic states, 2 runs (128 to 144 atoms): 13 to 21 s each on one H200.", "ωB97M-V single point in our DFT code, with a search for lower electronic states (128 atoms): 30 s on one H100.", "ωB97M-V single point in our DFT code, with a search for lower electronic states (144 atoms): 35 s on one H200.", "search for a molecule's low forms with the learned potential OrbMol-v2 (16 atoms): 68 s on 8 vCPUs (Intel Xeon).", "r²SCAN+rVV10 relaxation of a molecule in our DFT code, with the learned potential OrbMol-v2 choosing the steps (16 atoms): 30 s on 16 vCPUs (AMD EPYC).", "r²SCAN+rVV10 single point of a molecule in our DFT code, with a search for lower electronic states (16 atoms): 53 s on 8 vCPUs (AMD EPYC).", "rev-vdW-DF2 single point of a molecule in our DFT code, with a search for lower electronic states (16 atoms): 33 s on 8 vCPUs (AMD EPYC).", "RPBE single point of a molecule in our DFT code, with a search for lower electronic states (16 atoms): 18 s on 8 vCPUs (AMD EPYC).", "HSE06-D3(BJ) single point of a molecule in our DFT code, with a search for lower electronic states (16 atoms): 19 s on one H200.", "ωB97M-V single point of a molecule in our DFT code, with a search for lower electronic states (16 atoms): 20 s on one H200."]}